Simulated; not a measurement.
{"formula": "Rb2LiScF6", "space_group": "Fm-3m", "property": "spin–orbit splittings at the band edges", "method": {"name": "r²SCAN with spin–orbit coupling", "program": "dft", "known_error": "In our tests on 11 semiconductors with no atom heavier than tellurium, r²SCAN's split-off energies were typically 5% under the measured ones (in Carrier and Wei, arXiv:cond-mat/0403409), while its gaps are usually too narrow, and its spin splittings have had only one test against measurement (Sakano et al., arXiv:1205.3005)."}, "notes": ["The bands, and so the gap, were made self-consistent with spin–orbit coupling, with no atom moved.", "The crystal has an inversion, which with time reversal keeps every level twofold, so no band's spins are split.", "The remaining notes are on the crystal's structure and ground state.", "The gap of a halide in r²SCAN is typically 25 to 35% too narrow, by our tests."], "structure": {"cell": {"a": 8.31}, "sites": [["Rb", "8c", 0.25, 0.25, 0.25], ["Li", "4a", 0, 0, 0], ["Sc", "4b", 0.5, 0.5, 0.5], ["F", "24e", 0.2563, 0, 0]], "relaxed_in": "r²SCAN", "starting_structure": "a calculated one from the Materials Project"}, "values": {"r²SCAN_gap_without_the_coupling_eV": 7.58, "r²SCAN_gap_with_the_coupling_eV": 7.57, "valence_top_at": "Γ", "conduction_bottom_at": "Γ", "valence_spin_splitting_meV": 0, "valence_spin_splitting_coefficient_α_eV_Å": 0, "conduction_split_off_energy_eV": 0.024, "conduction_spin_splitting_meV": 0, "conduction_spin_splitting_coefficient_α_eV_Å": 0}, "ground_state": {"method": "r²SCAN", "program": "dft", "energy_above_hull_meV_per_atom": 0, "magnetic_order": "none"}, "notes_on_the_results": {"notes": ["Without the coupling, the valence edge at Γ is a threefold level. With it, the second pair of levels there lies under 1 meV lower than the first, and the third 32 meV lower. The closest fit to one threefold level has a split-off energy of 32 meV. That doesn't count as a value, since without the coupling another level lies only 163 meV beyond it, and may be among those pairs.", "Without the coupling, the conduction edge at Γ is a threefold level. With it, the edge there is fourfold, counting spins, and a twofold level lies 24 meV higher, which is the split-off energy."]}, "run_times": {"this_property": ["r²SCAN+SOC single point with band energies (10 atoms, 4×4×4 k-mesh, with a search for the band edges over many further k-points): 3 s on 16 vCPUs (AMD EPYC)."]}}